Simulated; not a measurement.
{"formula": "Nb2Ru2Zn", "space_group": "Cmcm", "property": "plasma frequency and Fermi velocity", "method": {"name": "r²SCAN", "program": "The DFT code and BoltzTraP2 26.3.1", "known_error": "In our tests on 28 metals, its plasma frequencies missed the measured ones by 13% in the median and were mostly too high, most of all in the magnets Fe and FeSn, at 1.7 and 2.6 times the measured."}, "notes": ["BoltzTraP2 interpolated the bands from 1692 irreducible k-points. The sums over the Fermi surface are at 300 K, without spin–orbit coupling. The plasma frequency is Drude's, unscreened. All electrons are taken to have one mean free path λ, which isn't calculated. Correlations that make electrons heavier are left out."], "values": {"plasma_frequency_eV": 3.5, "rms_fermi_velocity_1e5_m_per_s": 3.27, "resistivity_times_mean_free_path_1e-16_ohm_m2": 14.8, "lowest_plasma_frequency_eV": 2.56, "highest_plasma_frequency_eV": 4.47, "resistivity_times_mean_free_path_along_best_axis_1e-16_ohm_m2": 9.0, "resistivity_times_mean_free_path_along_worst_axis_1e-16_ohm_m2": 27.9}, "structure": {"cell": {"a": 3.199, "b": 21.944, "c": 4.353}, "sites": [["Nb", "4c", 0, 0.0545, 0.25], ["Nb", "4c", 0, 0.2445, 0.25], ["Ru", "4c", 0, 0.4539, 0.25], ["Ru", "4c", 0, 0.6474, 0.25], ["Zn", "4c", 0, 0.8523, 0.25]], "relaxed_in": "r²SCAN", "starting_structure": "a calculated one from the Alexandria database"}, "ground_state": {"method": "r²SCAN", "program": "dft", "energy_above_hull_meV_per_atom": 83, "magnetic_order": "none"}, "notes_on_the_results": {"notes": ["The plasma frequency is 4.47 eV along a, 3.19 along c and 2.56 along b, with a root mean square of 3.50. On their own k-mesh, these sums have 0.67 states per eV and atom at the Fermi level.", "The resistivity times λ is 9.00 × 10⁻¹⁶ Ω m² along a, 17.8 along c and 27.9 along b, with a harmonic mean of 14.8."]}, "run_times": {"this_property": ["r²SCAN single point with band energies, 8 runs (10 atoms, 384 k-points): from 9 s (bands at 112 k-points) to 23 s (bands at 846 k-points) on 16 vCPUs (AMD EPYC), summing to 2.1 min.", "BoltzTraP2, band interpolation and Boltzmann transport, 4 runs (10 atoms, 6 bands): from 3 s (112 irreducible k-points) to 15 s (1,692 irreducible k-points) on 4 vCPUs (Intel Xeon), summing to 28 s.", "Together these used 35 vCPU-minutes."]}}